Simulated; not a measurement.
{"formula": "Ca6AgIn2", "space_group": "P4_2/mnm", "property": "relaxed structure and formation energy", "method": {"name": "r²SCAN", "program": "dft", "known_error": "On alloys and other crystals with few anions or none in our tests, it missed measured formation enthalpies by 0.05 eV per atom and volumes by 1.5% on average. Its competing phases and elements may have used any of our builds. Put on one zero, their energies agreed within 0.13 meV per atom in nine of ten, but about one magnetic run in fifty ended in another state."}, "notes": ["A learned potential took the relaxation's first steps, and DFT finished it. No distortion of lower symmetry was looked for, except any that an order of spins or orbitals brings, so the crystal may be unstable against one.", "The hull is built from a list of measured and predicted phases of these elements, in the same method. Most of those were relaxed by a learned potential and then loosely by DFT, which in a few left the potential's cell as it was.", "In our tests the cohesive energies of 22 transition metals missed by 0.4 eV per atom on average, and a compound carries its elements' errors in proportion.", "The states at the Fermi level are averaged over about 0.1 eV.", "A label such as Ca1 counts that element's sites, in the structure's order.", "The formation energy is relative to fcc Ca, fcc Ag and tetragonal In.", "Our list of phases has no other structure of this formula, so none was compared."], "values": {"formation_energy_eV_per_atom": -0.392, "energy_above_hull_meV_per_atom": 15, "cohesive_energy_eV_per_atom": 2.63, "band_gap_eV": 0.0, "states_at_fermi_level_per_eV_per_atom": 0.32, "unenhanced_sommerfeld_coefficient_mJ_per_K2_per_mol_of_atoms": 0.76, "density_g_per_cm3": 3.39, "volume_Å3_per_atom": 31.45, "magnetic_order": "none", "dimensions_of_bonding": 3, "is_polar": false, "nearest_neighbours_Å": {"Ca–Ag": 3.11, "Ca–In": 3.3}, "neighbours": {"Ca1": "2 Ag at 3.19 Å, 7 Ca (1 at 3.41, 4 at 3.64 and 2 at 3.66 Å) and 4 In (2 at 3.52 and 2 at 3.65 Å)", "Ca2": "1 Ag at 3.11 Å, 3 In (1 at 3.30 and 2 at 3.38 Å) and 8 Ca at 3.64 to 3.97 Å", "Ag": "8 Ca (4 at 3.11 and 4 at 3.19 Å) [cube]", "In": "10 Ca at 3.30 to 3.65 Å"}, "lowest_mixture_of_other_formulas": [{"formula": "Ca5Ag2In", "space_group": "I4/mcm", "share_of_atoms": 0.444, "formation_energy_eV_per_atom": -0.364, "structure_is_from": "Alexandria"}, {"formula": "Ca8In3", "space_group": "P-1", "share_of_atoms": 0.306, "formation_energy_eV_per_atom": -0.423, "structure_is_from": "the Materials Project"}, {"formula": "Ca2In", "space_group": "Pnma", "share_of_atoms": 0.25, "formation_energy_eV_per_atom": -0.468, "structure_is_from": "the Materials Project"}], "energy_above_that_mixture_meV_per_atom": 15}, "structure": {"cell": {"a": 10.251, "c": 5.387}, "sites": [["Ca", "4f", 0.3823, 0.3823, 0], ["Ca", "8i", 0.0343, 0.3015, 0], ["Ag", "2a", 0, 0, 0], ["In", "4g", 0.2876, 0.7124, 0]], "relaxed_in": "r²SCAN", "before_relaxation": {"source": "a calculated one from the Alexandria database", "space_group": "P4_2/mnm", "cell": {"a": 10.258, "c": 5.404}, "sites": [["Ca", "4f", 0.3815, 0.3815, 0], ["Ca", "8i", 0.0344, 0.3041, 0], ["Ag", "2a", 0, 0, 0], ["In", "4g", 0.2886, 0.7114, 0]]}}, "notes_on_the_results": {"notes": ["The relaxed crystal is itself among the listed phases, one from Alexandria.", "No lower state came from starting with parallel or opposed spins."]}, "run_times": {"relaxation_and_ground_state": ["The learned potential PET-MAD, first guess at the structure, which DFT may not use (18 atoms): 12 s on 4 vCPUs (Intel Xeon).", "r²SCAN single point, 10 runs (18 atoms): from 12 s (72 k-points, light settings) to 2.8 min (72 k-points, spin-polarised, light settings) on 4 vCPUs, summing to 11 min.", "r²SCAN single point (18 atoms, 72 k-points, spin-polarised, light settings): 5 s on one H100 GPU.", "r²SCAN relaxation (18 atoms, 72 k-points, 4 steps): 29 s on 4 vCPUs (AMD EPYC 9R45).", "r²SCAN single point with band energies (18 atoms, 80 k-points, bands at 54 k-points): 90 s on 4 vCPUs (Intel Xeon Platinum 8259CL).", "Together these used 54 vCPU-minutes and 5 s of an H100."]}}